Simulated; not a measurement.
{"formula": "HgSb2Se2Cl2", "space_group": "C2/m", "property": "relaxed structure and formation energy", "method": {"name": "r²SCAN+rVV10", "program": "our DFT code", "known_error": "On layered crystals in our tests, it missed measured formation enthalpies by 0.08 eV per atom and volumes by 1.9% on average. Its competing phases and elements may have used any of our builds. Put on one zero, their energies agreed within 0.13 meV per atom in nine of ten, but about one magnetic run in fifty ended in another state."}, "notes": ["The values with spin–orbit coupling rest on a further run, with no atom moved. All the others leave it out. In our tests on six compounds, our DFT code and VASP differed by 0.01 eV per atom on average in the coupling's effect on the formation energy.", "The hull is built from a list of measured and predicted phases of these elements, in the same method. Most of those were relaxed by a learned potential and then loosely by DFT, which in a few left the potential's cell as it was.", "Our list of phases has no other structure of this formula, so none was compared.", "Without spin–orbit coupling, a narrow gap in r²SCAN+rVV10 of a compound of Sb, Te, Hg or Tl can be too wide as well as too narrow."], "structure": {"cell": {"a": 14.533, "b": 3.942, "c": 7.107, "beta": 106.74}, "sites": [["Hg", "2a", 0, 0, 0], ["Sb", "4i", 0.1291, 0, 0.4598], ["Se", "4i", 0.2983, 0, 0.7319], ["Cl", "4i", 0.4033, 0, 0.283]], "relaxed_in": "r²SCAN+rVV10", "before_relaxation": {"source": "a calculated one from the Alexandria database", "space_group": "C2/m", "cell": {"a": 15.52, "b": 4.003, "c": 7.522, "beta": 108.68}, "sites": [["Hg", "2a", 0, 0, 0], ["Sb", "4i", 0.1364, 0, 0.4713], ["Se", "4i", 0.3018, 0, 0.7231], ["Cl", "4i", 0.3943, 0, 0.2948]]}}, "values": {"formation_energy_eV_per_atom": -0.523, "energy_above_hull_meV_per_atom": 50, "cohesive_energy_eV_per_atom": 2.57, "band_gap_eV": 0.89, "gap_is_direct": false, "least_direct_gap_eV": 0.95, "density_g_per_cm3": 5.73, "volume_Å3_per_atom": 27.85, "magnetic_order": "none", "formation_energy_with_spin_orbit_eV_per_atom": -0.504, "band_gap_with_spin_orbit_eV": 0.84, "least_direct_gap_with_spin_orbit_eV": 0.9, "dimensions_of_bonding": 2, "is_polar": false, "nearest_neighbours_Å": {"Sb–Se": 2.65, "Sb–Cl": 2.82, "Hg–Sb": 3.27}, "neighbours": {"Hg": "2 Sb at 3.27 Å (180° apart)", "Sb": "3 Se (1 at 2.65 and 2 at 2.77 Å), 2 Cl at 2.82 Å and 1 Hg at 3.27 Å", "Se": "3 Sb (1 at 2.65 and 2 at 2.77 Å)", "Cl": "2 Sb at 2.82 Å (89° apart)"}, "shortest_distances_of_other_pairs_Å": {"Sb–Sb": 3.92, "Hg–Hg": 3.94}, "lowest_mixture_of_other_formulas": [{"formula": "SbSeCl", "space_group": "Pnma", "share_of_atoms": 0.571, "formation_energy_eV_per_atom": -0.659, "structure_is_by_analogy": true}, {"formula": "Hg3Se2Cl2", "space_group": "I2_13", "share_of_atoms": 0.333, "formation_energy_eV_per_atom": -0.589, "structure_is_from": "the Materials Project"}, {"formula": "Sb", "share_of_atoms": 0.095}], "energy_above_that_mixture_meV_per_atom": 50}, "notes_on_the_results": {"notes": ["DFT reaches this structure both by itself and after a learned potential has taken the relaxation's first steps. No distortion of lower symmetry was looked for, except any that an order of spins or orbitals brings, so the crystal may be unstable against one.", "Through its 3 Se and 2 Cl, Sb shares edges with 4 Sb. That count leaves out Hg.", "The strongest bonds, judged by their lengths, form layers, and the shortest contact between those is Hg–Cl at 3.40 Å.", "The formation energy is relative to solid Hg, rhombohedral Sb, trigonal Se and Cl₂ molecules.", "No moments survive from a start with parallel spins.", "The band gap is indirect, from a point near k = (0.93, 0.38, −0.5) to Γ. The least direct gap lies at Γ. Here k is in the reciprocal axes of the conventional cell."]}, "run_times": {"relaxation_and_ground_state": ["The learned potential PET-MAD, first guess at the structure, which DFT may not use (7 atoms): 12 s on 4 vCPUs (AMD EPYC).", "Our DFT code, r²SCAN+rVV10 single point, 5 runs (7 atoms): from 9 s (80 k-points) to 19 s (288 k-points) on 4 vCPUs (Intel Xeon), summing to 69 s.", "Our DFT code, r²SCAN+rVV10 relaxation, 3 runs (7 atoms): from 7 s (225 k-points, 4 steps) to 10 s (96 k-points, 12 steps) on 16 vCPUs (AMD EPYC), summing to 25 s.", "Our DFT code, r²SCAN+rVV10 relaxation, 2 runs (7 atoms): 13 s (24 k-points, 8 steps) and 15 s (60 k-points, 6 steps) on 4 vCPUs (Intel Xeon).", "Our DFT code, r²SCAN+rVV10 single point with band energies (7 atoms, 135 k-points, bands at 196 k-points): 8 s on 16 vCPUs (Intel Xeon).", "Our DFT code, r²SCAN+rVV10 single point with band energies (7 atoms, 135 k-points, bands at 13 k-points): 14 s on 4 vCPUs (Intel Xeon).", "Our DFT code, r²SCAN+rVV10+SOC single point with band energies (7 atoms, 80 k-points, bands at 12 k-points): 7 s on 16 vCPUs (AMD EPYC).", "Together these used 19 vCPU-minutes."]}}